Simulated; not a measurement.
{"formula": "Hf2TiAlC", "space_group": "P4/mmm", "property": "electric field gradients and quadrupole couplings", "method": {"name": "r²SCAN", "program": "dft", "known_error": "In our tests on 74 crystals, none a known magnet or with a U, 83 quadrupole couplings lay typically 10% from the measured ones, but small ones can be far off, and in four salts with nearly degenerate d orbitals Fe's Mössbauer splittings were mostly 1.6 to 3 times too large."}, "notes": ["The gradients are for atoms at rest. Vzz is the tensor's principal value of largest size. A coupling is the size of eQVzz/h, for the isotope's tabulated quadrupole moment Q (Stone, IAEA, INDC(NDS)-0833, 2021).", "Spin–orbit coupling is left out, which can move the gradients at and beside Hf. In our tests it moved some heavy elements' by next to nothing, and Bi's in Bi₂Se₃ by over half.", "The gradients are those of the magnetic state, whose order, uneven filling of the orbitals or slight distortion can give a site a gradient or an asymmetry that the structure's symmetry forbids. Where it makes a site's atoms differ, the largest is given. An NQR line leaves out the hyperfine field of that order, which would split it."], "caution": "Some of these results are doubtful; see the notes after them.", "structure": {"cell": {"a": 4.466, "c": 4.154}, "sites": [["Hf", "2e", 0, 0.5, 0.5], ["Ti", "1a", 0, 0, 0], ["Al", "1c", 0.5, 0.5, 0], ["C", "1b", 0, 0, 0.5]], "relaxed_in": "r²SCAN", "starting_structure": "a calculated one from the Alexandria database"}, "values": {"sites": {"Hf": {"Vzz_1e21_V_per_m2": -54.4, "asymmetry": 0.0, "isotope": "177Hf", "quadrupole_coupling_size_MHz": 4431, "highest_NQR_line_MHz": 950}, "Ti": {"Vzz_1e21_V_per_m2": -13.8, "asymmetry": 0.0, "isotope": "49Ti", "quadrupole_coupling_size_MHz": 82.7, "highest_NQR_line_MHz": 17.7}, "Al": {"Vzz_1e21_V_per_m2": -0.56, "asymmetry": 0.0, "Vzz_axis": "along c", "isotope": "27Al", "quadrupole_coupling_size_MHz": 1.98, "highest_NQR_line_MHz": 0.594}, "C": {"Vzz_1e21_V_per_m2": -0.74, "asymmetry": 0.0}}}, "ground_state": {"method": "r²SCAN", "program": "dft", "energy_above_hull_meV_per_atom": 87, "magnetic_order": "antiferromagnetic"}, "notes_on_the_results": {"notes": ["By Löwdin's projections, Al's p orbital along the axis of Vzz holds 0.87 electrons, and the two across it 0.88 each on average. These counts move charge from anions to cations, so they compare only between sites with like neighbours, and to about 0.03 electron. In our tests an imbalance of under 0.2 electron followed the gradient poorly.", "At Hf, Ti and C, a coarser mesh of k-points may change the gradient by up to a quarter, or by 0.04 × 10²¹ V/m² where it is small.", "The remaining notes are on the crystal's structure and ground state.", "DFT often gives a metal weak moments that the real one lacks, so this one's may not be real."]}, "run_times": {"this_property": ["r²SCAN single point with electric field gradients, 2 runs (10 atoms, spin-polarised): 18 s (2,268 k-points) and 28 s (1,078 k-points) on 16 vCPUs.", "r²SCAN single point (10 atoms, 512 k-points, spin-polarised): 58 s on 4 vCPUs (Intel Xeon).", "Together these used 16 vCPU-minutes."]}}